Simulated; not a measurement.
{"formula": "V3Fe3C", "space_group": "Fd-3m", "property": "orbital make-up of the electronic states", "method": {"name": "r²SCAN, with Löwdin's projections of the states", "program": "our DFT code", "known_error": "In our tests on 61 crystals, our DFT code and VASP agreed within 0.05 eV on a centre and 1 point on a share nine times in ten, but another choice of orbitals often changes a share by 10 to 60% of itself, and typically moves a centre by 0.1 eV, or by 0.3 for an early metal's d and 0.7 for a metal's p."}, "notes": ["Our DFT code projects the states on free atoms' orbitals, made orthogonal by Löwdin's method, and our own script averages over energy, so counts and shares are approximate.", "A shell's centre is the mean energy of the middle 80% of its filled states, over all its element's atoms, and its marks are the means around their 10% and 90% points. Its count includes its share of the bonds, so a formally empty shell has one too.", "Energies are from the Fermi level, and states are counted down to −12 eV, or −17 for V 3d and C 2p. A shell may have gaps between its marks, so its centre is a mean and needn't be a level. Weight in a distant band can pull a mark far out, and the centre too.", "Densities of states are of both spins, and are converged to about 5%, except beside narrow peaks and in dips. Those at the Fermi level are averaged over about 0.1 eV, so beside a steep edge they take in its tail.", "The rest of the states lies in shells that aren't named, such as most elements' outer s, or in no orbital, as between the atoms. Most metals' empty p shells aren't projected on, so their neighbours' counts and shares take in part of that weight.", "The remaining notes are on the crystal's structure and ground state.", "r²SCAN puts the magnetic metals Cr, Fe and Co too low in energy beside many of their compounds, so one that has been made can seem unstable, most of all where that element is among its competing phases.", "r²SCAN can give a metal moments that are too large, or that the real one lacks, and can choose the wrong order."], "structure": {"origin_choice": 2, "cell": {"a": 10.857}, "sites": [["V", "48f", 0.4357, 0.125, 0.125], ["Fe", "16c", 0, 0, 0], ["Fe", "32e", 0.2098, 0.2098, 0.2098], ["C", "16d", 0.5, 0.5, 0.5]], "relaxed_in": "r²SCAN", "starting_structure": "a calculated one from the Materials Project"}, "values": {"filled_shells": {"V 3d": {"electrons_per_atom": 3.9, "centre_eV": -2.35, "lower_mark_eV": -5.1, "upper_mark_eV": -0.5}, "Fe 3d": {"electrons_per_atom": 6.8, "centre_eV": -2.83, "lower_mark_eV": -4.7, "upper_mark_eV": -1.1}, "C 2p": {"electrons_per_atom": 3.4, "centre_eV": -4.46, "lower_mark_eV": -5.9, "upper_mark_eV": -2.5}}, "states_at_the_fermi_level_per_eV_per_atom": 0.72, "mean_states_per_eV_per_atom_in_ranges_from_the_fermi_level": {"−1.5 to 0 eV": 0.78, "−0.3 to 0 eV": 0.61, "0 to 0.3 eV": 0.98, "0 to 1.5 eV": 1.1}, "shares_at_the_fermi_level_percent": {"V 3d": 62, "Fe 3d": 29, "C 2p": 1, "the rest": 8}, "states_at_the_fermi_level_per_eV_per_atom_of_its_element": {"V 3d": 1.05, "Fe 3d": 0.5, "C 2p": 0.059}}, "ground_state": {"method": "r²SCAN", "program": "our DFT code", "energy_above_hull_meV_per_atom": 98, "magnetic_order": "ferrimagnetic"}, "notes_on_the_results": {"notes": ["Within 1.5 eV of the Fermi level the density of states, per eV and atom and averaged over about 0.1 eV, is highest (1.45) at +1.20 eV. Within 1.5 eV of the Fermi level it is lowest (0.52) at −0.60 eV."]}, "run_times": {"this_property": ["Our DFT code, r²SCAN single point with density of states (28 atoms, 6×6×6 k-mesh, 11×11×11 k-mesh for the density of states, spin-polarised): 90 s on 16 vCPUs (AMD EPYC)."]}}